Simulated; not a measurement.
{"formula": "La", "space_group": "Fm-3m", "property": "plasma frequency and Fermi velocity", "method": {"name": "r²SCAN", "program": "The DFT code and BoltzTraP2 26.3.1", "known_error": "In our tests on 28 metals, its plasma frequencies missed the measured ones by 13% in the median and were mostly too high, most of all in the magnets Fe and FeSn, at 1.7 and 2.6 times the measured."}, "notes": ["BoltzTraP2 interpolated the bands from 455 irreducible k-points. The sums over the Fermi surface are at 300 K, without spin–orbit coupling. The plasma frequency is Drude's, unscreened. All electrons are taken to have one mean free path λ, which isn't calculated. Correlations that make electrons heavier are left out.", "The remaining notes are on the crystal's structure and ground state.", "A real form can lie above another if it is made at high pressure or temperature. DFT can also misrank two forms, as r²SCAN puts rutile above anatase, and hcp Co above bcc."], "structure": {"cell": {"a": 5.286}, "sites": [["La", "4a", 0, 0, 0]], "relaxed_in": "r²SCAN", "starting_structure": "a measured one from the Crystallography Open Database"}, "values": {"plasma_frequency_eV": 5.39, "rms_fermi_velocity_1e5_m_per_s": 4.52, "resistivity_times_mean_free_path_1e-16_ohm_m2": 8.12}, "ground_state": {"method": "r²SCAN", "program": "dft", "energy_above_hull_meV_per_atom": 12, "magnetic_order": "none"}, "notes_on_the_results": {"notes": ["The remaining notes are on the crystal's structure and ground state.", "Another structure of this formula, a measured one (COD 9008525) in space group P6_3/mmc, lies 11 meV per atom below the crystal."]}, "run_times": {"this_property": ["r²SCAN single point with band energies, 5 runs (1 atom, 11×11×11 k-mesh): from 4 s to 7 s (both of those: bands at 320 k-points) on 4 vCPUs (AMD EPYC), summing to 27 s.", "BoltzTraP2, band interpolation and Boltzmann transport, 3 runs (1 atom, 3 bands): from 7 s (73 irreducible k-points) to 10 s (455 irreducible k-points) on 4 vCPUs (AMD EPYC), summing to 24 s.", "Together these used 3.4 vCPU-minutes."]}}